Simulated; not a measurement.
{"formula": "Gd2Pd2O7", "space_group": "Fd-3m", "property": "electric field gradients and quadrupole couplings", "method": {"name": "r²SCAN", "program": "dft", "known_error": "In our tests on 74 crystals, none a known magnet or with a U, 83 quadrupole couplings lay typically 10% from the measured ones, but small ones can be far off, and in four salts with nearly degenerate d orbitals Fe's Mössbauer splittings were mostly 1.6 to 3 times too large."}, "notes": ["The gradients are for atoms at rest. Vzz is the tensor's principal value of largest size. A coupling is the size of eQVzz/h, for the isotope's tabulated quadrupole moment Q (Stone, IAEA, INDC(NDS)-0833, 2021). A site's number counts its element's sites in the structure's order.", "Spin–orbit coupling is left out, which can move the gradients at and beside Gd. In our tests it moved some heavy elements' by next to nothing, and Bi's in Bi₂Se₃ by over half.", "The gradient at Gd is less sure than the known error says: in our tests on three metals, Gd's was 0.4 to 1.6 times the measured one.", "The gradients are those of the magnetic state, whose order, uneven filling of the orbitals or slight distortion can give a site a gradient or an asymmetry that the structure's symmetry forbids. Where it makes a site's atoms differ, the largest is given. An NQR line leaves out the hyperfine field of that order, which would split it.", "The remaining notes are on the crystal's structure and ground state.", "The gap in r²SCAN is typically 20 to 30% too narrow, by our tests.", "r²SCAN can choose the wrong magnetic order, or give one to a crystal that really has none."], "caution": "Some of these results are doubtful; see the notes after them.", "values": {"sites": {"Gd": {"Vzz_1e21_V_per_m2": -20.2, "asymmetry": 0.0, "isotope": "155Gd", "quadrupole_coupling_size_MHz": 620, "highest_NQR_line_MHz": 310}, "Pd": {"Vzz_1e21_V_per_m2": null}, "O1": {"Vzz_1e21_V_per_m2": 0.01, "asymmetry": 0.0, "Vzz_axis": "along ⟨100⟩", "isotope": "17O", "quadrupole_coupling_size_MHz": 0.0061, "highest_NQR_line_MHz": 0.0018}, "O2": {"Vzz_1e21_V_per_m2": -12.3, "asymmetry": 0.95, "Vzz_axis": "along ⟨110⟩", "isotope": "17O", "quadrupole_coupling_size_MHz": 7.61, "highest_NQR_line_MHz": 2.03}}}, "structure": {"origin_choice": 2, "cell": {"a": 10.233}, "sites": [["Gd", "16c", 0, 0, 0], ["Pd", "16d", 0.5, 0.5, 0.5], ["O", "8a", 0.125, 0.125, 0.125], ["O", "48f", 0.4139, 0.125, 0.125]], "relaxed_in": "r²SCAN", "starting_structure": "a guess, made by putting other elements into another crystal's structure, and relaxing or resizing it with learned potentials"}, "ground_state": {"method": "r²SCAN", "program": "dft", "energy_above_hull_meV_per_atom": 0, "magnetic_order": "antiferromagnetic"}, "notes_on_the_results": {"notes": ["In 10²¹ V/m², Vzz comes out as +3.81 (asymmetry 0.00) at Pd. That isn't given as a value, since it's what is left of large parts that cancel, on which our codes have disagreed.", "By Löwdin's projections, O1's p orbital along the axis of Vzz holds 1.65 electrons, and the two across it 1.65 each on average; O2's p orbital along the axis of Vzz holds 1.82 electrons, and the two across it 1.54 each on average. These counts move charge from anions to cations, so they compare only between sites with like neighbours, and to about 0.03 electron. In our tests such counts followed large changes of a gradient, but not always those of about 10%.", "The structure's symmetry would allow no gradient at O1, but the magnetic order, or a distortion too slight to be shown, breaks that symmetry.", "Where the asymmetry is near 1, Vzz's sign and axis say little."]}, "run_times": {"this_property": ["r²SCAN single point with electric field gradients (22 atoms, 5×5×5 k-mesh, spin-polarised): 40 s on 16 vCPUs (Intel Xeon).", "r²SCAN single point (22 atoms, 5×5×5 k-mesh, spin-polarised): 55 s on 16 vCPUs (Intel Xeon).", "Together these used 25 vCPU-minutes."]}}